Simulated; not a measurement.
{"formula": "Sr5CaSe6", "space_group": "C2/m", "property": "Seebeck coefficient against doping and temperature", "of": {"carriers": "holes"}, "method": {"name": "Boltzmann equation at a constant relaxation time, on HSE06's bands with spin–orbit coupling, as our own script fitted them to its levels and r²SCAN's", "program": "The DFT code and BoltzTraP2 26.3.1", "known_error": "In our only tests with gaps over 1 eV in r²SCAN, on three oxides and TiCoSb, whose gaps reach 2.2 eV, it fell short of all 14 measured coefficients, typically by a third."}, "notes": ["BoltzTraP2 interpolated the bands from 418 k-points that symmetry leaves distinct, and misses further points near the edges by about 2 meV.", "Each mass is that of one parabolic band with as many holes and the same conductivity or Seebeck coefficient.", "The values without an axis are for grains of all orientations side by side. In so low a symmetry the axes are the conductivity's principal ones, which are found anew at each doping and temperature.", "While one sign of carrier conducts, the coefficient depends on how the relaxation time changes with energy, and not on its length. The second set of values has scattering in proportion to the density of states, which in doped crystals missed measurements by more, nearly always falling short, and sometimes had the wrong sign.", "The highest power factor is sought among the dopings of 10¹⁷ to 10²¹ per cm³ that give the coefficient the carriers' own sign, and leave the Fermi level within 0.5 eV of the gap.", "Doping only moves the Fermi level in the static crystal's bands, which is crude at 10²¹ per cm³. Phonon drag and polarons are left out, and whether the crystal can be so doped or so heated isn't calculated.", "The remaining notes are on the crystal's structure and ground state.", "The gap in r²SCAN+rVV10 is typically 20 to 30% too narrow, by our tests."], "structure": {"cell": {"a": 7.581, "b": 13.13, "c": 7.579, "beta": 109.49}, "sites": [["Sr", "2a", 0, 0, 0], ["Sr", "4g", 0, 0.3324, 0], ["Sr", "4h", 0, 0.1665, 0.5], ["Ca", "2d", 0, 0.5, 0.5], ["Se", "4i", 0.256, 0, 0.7455], ["Se", "8j", 0.2449, 0.3369, 0.7457]], "relaxed_in": "r²SCAN+rVV10", "starting_structure": "a calculated one from the Alexandria database"}, "values": {"net_doping_per_cm3": [1e+18, 1e+19, 1e+20, 1e+21], "seebeck_coefficient_microvolt_per_K": {"300 K": [494, 299, 126, 36], "600 K": [588, 391, 203, 73], "900 K": [648, 450, 258, 107]}, "seebeck_coefficient_with_scattering_by_density_of_states_microvolt_per_K": {"300 K": [438, 246, 85, 8], "600 K": [529, 332, 147, 21], "900 K": [582, 384, 192, 40]}, "seebeck_coefficient_by_axis_microvolt_per_K": {"best conducting": {"300 K": [494, 298, 126, 37], "600 K": [588, 390, 202, 73], "900 K": [648, 450, 258, 105]}, "second": {"300 K": [495, 300, 125, 36], "600 K": [589, 391, 203, 73], "900 K": [647, 451, 259, 108]}, "third": {"300 K": [494, 299, 126, 35], "600 K": [589, 391, 203, 74], "900 K": [649, 450, 257, 107]}}, "conductivity_over_relaxation_time_1e18_per_ohm_m_s": {"300 K": [0.041, 0.41, 3.9, 29], "600 K": [0.037, 0.37, 3.6, 28], "900 K": [0.034, 0.34, 3.3, 26]}, "conductivity_over_relaxation_time_by_axis_1e18_per_ohm_m_s": {"best conducting": {"300 K": [0.041, 0.41, 3.9, 29], "600 K": [0.037, 0.37, 3.6, 28], "900 K": [0.034, 0.34, 3.3, 26]}, "second": {"300 K": [0.041, 0.41, 3.9, 29], "600 K": [0.037, 0.37, 3.6, 28], "900 K": [0.034, 0.34, 3.3, 26]}, "third": {"300 K": [0.041, 0.41, 3.9, 28], "600 K": [0.037, 0.37, 3.6, 27], "900 K": [0.034, 0.34, 3.3, 26]}}, "fermi_level_below_the_valence_band_top_eV": {"300 K": [-0.08, -0.02, 0.07, 0.3], "600 K": [-0.22, -0.1, 0.03, 0.28], "900 K": [-0.39, -0.21, -0.02, 0.26]}, "conductivity_mass_in_electron_masses": {"300 K": [0.69, 0.69, 0.72, 0.99], "600 K": [0.75, 0.76, 0.78, 1.0], "900 K": [0.84, 0.84, 0.86, 1.1]}, "seebeck_mass_in_electron_masses": {"300 K": [1.0, 1.0, 1.0, 1.2], "600 K": [1.0, 1.0, 1.1, 1.3], "900 K": [1.1, 1.1, 1.1, 1.3]}, "highest_power_factor_over_relaxation_time_1e10_W_per_m_K2_s": {"300 K": 6.2, "600 K": 16, "900 K": 30}, "doping_at_that_power_factor_per_cm3": {"300 K": 8e+19, "600 K": 3e+20, "900 K": 7e+20}, "seebeck_coefficient_at_that_power_factor_microvolt_per_K": {"300 K": 138, "600 K": 136, "900 K": 124}, "gap_of_these_bands_eV": 2.9}, "ground_state": {"method": "r²SCAN+rVV10", "program": "dft", "energy_above_hull_meV_per_atom": 8, "magnetic_order": "none"}, "notes_on_the_results": {"notes": ["The bands are r²SCAN's, corrected by a fit to HSE06's own levels at 38 k-points. Near the edges the fit misses a point that is left out of it by about 3 meV, on average.", "The bands have a gap of 2.90 eV, against a gap of 2.48 eV in r²SCAN with spin–orbit coupling.", "Within 0.3 eV of their top, the valence bands have maxima at Γ (one valley, shared by 2 bands)."]}, "run_times": {"this_property": ["r²SCAN single point, 2 runs (12 atoms): 10 s (3×3×3 k-mesh) and 26 s (5×5×5 k-mesh) on 4 vCPUs (AMD EPYC).", "r²SCAN single point with band energies (12 atoms, 3×3×3 k-mesh, bands at 77 k-points): 17 s on 16 vCPUs (AMD EPYC).", "r²SCAN single point with band energies (12 atoms, 3×3×3 k-mesh, bands at 27 k-points): 16 s on 4 vCPUs (AMD EPYC).", "r²SCAN+SOC single point with band energies, 8 runs (12 atoms, 3×3×3 k-mesh): from 14 s (bands at 8 k-points) to 60 s (bands at 70 k-points) on 16 vCPUs (AMD EPYC), summing to 5.7 min.", "Gaussian-process model of a hybrid's correction to the bands, 3 runs: 2 s each on 4 vCPUs (AMD EPYC), summing to 6 s.", "HSE06+SOC single point with band energies, 4 runs (12 atoms, 18 k-points, light settings): from 69 s (bands at 6 k-points) to 1.9 min (bands at 9 k-points) on 32 vCPUs (AMD EPYC), summing to 5.7 min.", "BoltzTraP2, band interpolation and Boltzmann transport (12 atoms, 12 bands, 418 irreducible k-points): 6 s on 4 vCPUs (AMD EPYC).", "BoltzTraP2, band interpolation and search for valleys (12 atoms, 12 bands, 418 irreducible k-points): 3 s on 4 vCPUs (AMD EPYC).", "Together these used 4.7 vCPU-hours."]}}